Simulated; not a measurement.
{"formula": "Ti3Ta2Rh", "space_group": "Cmmm", "property": "orbital make-up of the electronic states", "method": {"name": "r²SCAN, with Löwdin's projections of the states", "program": "our DFT code", "known_error": "In our tests on 61 crystals, our DFT code and VASP agreed within 0.05 eV on a centre and 1 point on a share nine times in ten, but another choice of orbitals often changes a share by 10 to 60% of itself, and typically moves a centre by 0.1 eV, or by 0.3 for an early metal's d and 0.7 for a metal's p."}, "notes": ["Our DFT code projects the states on free atoms' orbitals, made orthogonal by Löwdin's method, and our own script averages over energy, so counts and shares are approximate.", "A shell's centre is the mean energy of the middle 80% of its filled states, over all its element's atoms, and its marks are the means around their 10% and 90% points. Its count includes its share of the bonds, so a formally empty shell has one too.", "Energies are from the Fermi level, and states are counted down to −12 eV, or −17 for Ti 3d and Ta 5d. A shell may have gaps between its marks, so its centre is a mean and needn't be a level. Weight in a distant band can pull a mark far out, and the centre too.", "Densities of states are of both spins, and are converged to about 5%, except beside narrow peaks and in dips. Those at the Fermi level are averaged over about 0.1 eV, so beside a steep edge they take in its tail.", "The rest of the states lies in shells that aren't named, such as most elements' outer s, or in no orbital, as between the atoms. Most metals' empty p shells aren't projected on, so their neighbours' counts and shares take in part of that weight.", "These states are calculated without spin–orbit coupling, which would split Ta 5d."], "caution": "The crystal's structure or ground state is in some doubt; see the notes after the results.", "values": {"filled_shells": {"Ti 3d": {"electrons_per_atom": 2.9, "centre_eV": -1.58, "lower_mark_eV": -3.7, "upper_mark_eV": -0.2}, "Ta 5d": {"electrons_per_atom": 4.2, "centre_eV": -1.63, "lower_mark_eV": -3.6, "upper_mark_eV": -0.3}, "Rh 4d": {"electrons_per_atom": 8.3, "centre_eV": -3.21, "lower_mark_eV": -4.2, "upper_mark_eV": -1.7}}, "states_at_the_fermi_level_per_eV_per_atom": 1.08, "mean_states_per_eV_per_atom_in_ranges_from_the_fermi_level": {"−1.5 to 0 eV": 1.15, "−0.3 to 0 eV": 1.23, "0 to 0.3 eV": 1.11, "0 to 1.5 eV": 0.95}, "shares_at_the_fermi_level_percent": {"Ti 3d": 49, "Ta 5d": 31, "Rh 4d": 4, "the rest": 16}, "states_at_the_fermi_level_per_eV_per_atom_of_its_element": {"Ti 3d": 1.06, "Ta 5d": 1.01, "Rh 4d": 0.25}}, "structure": {"cell": {"a": 4.474, "b": 13.313, "c": 6.603}, "sites": [["Ti", "4k", 0, 0, 0.2669], ["Ti", "8n", 0, 0.3297, 0.2661], ["Ta", "2b", 0.5, 0, 0], ["Ta", "2c", 0.5, 0, 0.5], ["Ta", "4i", 0, 0.1671, 0], ["Rh", "4j", 0, 0.1678, 0.5]], "relaxed_in": "r²SCAN", "starting_structure": "a calculated one from the Alexandria database"}, "ground_state": {"method": "r²SCAN", "program": "our DFT code", "energy_above_hull_meV_per_atom": 95, "magnetic_order": "antiferromagnetic", "kind_of_order_is_decided_in_this_method": false}, "notes_on_the_results": {"notes": ["Within 1.5 eV of the Fermi level the density of states, per eV and atom and averaged over about 0.1 eV, is highest (1.50) at −0.40 eV. It stays above half of that from −1.13 to +0.38 eV. Within 1.5 eV of the Fermi level it is lowest (0.53) at +0.60 eV.", "The remaining notes are on the crystal's structure and ground state.", "The magnetic order is undecided, since the lowest states are too close to rank with confidence. DFT often gives a metal weak moments that the real one lacks, so this one's may not be real."]}, "run_times": {"this_property": ["Our DFT code, r²SCAN single point with density of states (24 atoms, 243 k-points, 1,280-point k-mesh for the density of states, spin-polarised): 8.7 min on 16 vCPUs (Intel Xeon)."]}}